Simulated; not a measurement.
{"formula": "Ti3MnPd2Al3", "space_group": "P-62m", "property": "orbital make-up of the electronic states", "method": {"name": "r²SCAN, with Löwdin's projections of the states", "program": "our DFT code", "known_error": "In our tests on 61 crystals, our DFT code and VASP agreed within 0.05 eV on a centre and 1 point on a share nine times in ten, but another choice of orbitals often changes a share by 10 to 60% of itself, and typically moves a centre by 0.1 eV, or by 0.3 for an early metal's d and 0.7 for a metal's p."}, "notes": ["Our DFT code projects the states on free atoms' orbitals, made orthogonal by Löwdin's method, and our own script averages over energy, so counts and shares are approximate.", "A shell's centre is the mean energy of the middle 80% of its filled states, over all its element's atoms, and its marks are the means around their 10% and 90% points. Its count includes its share of the bonds, so a formally empty shell has one too.", "Energies are from the Fermi level, and states are counted down to −12 eV, or −17 for Ti 3d and Al 3p. A shell may have gaps between its marks, so its centre is a mean and needn't be a level. Weight in a distant band can pull a mark far out, and the centre too.", "Densities of states are of both spins, and are converged to about 5%, except beside narrow peaks and in dips. Those at the Fermi level are averaged over about 0.1 eV, so beside a steep edge they take in its tail.", "The rest of the states lies in shells that aren't named, such as most elements' outer s, or in no orbital, as between the atoms. Most metals' empty p shells aren't projected on, so their neighbours' counts and shares take in part of that weight."], "caution": "The crystal's structure or ground state is in some doubt; see the notes after the results.", "structure": {"cell": {"a": 7.321, "c": 2.906}, "sites": [["Ti", "3f", 0.2612, 0, 0], ["Mn", "1b", 0, 0, 0.5], ["Pd", "2c", "1/3", "2/3", 0], ["Al", "3g", 0.6229, 0, 0.5]], "relaxed_in": "r²SCAN", "starting_structure": "a calculated one from the Alexandria database"}, "values": {"filled_shells": {"Ti 3d": {"electrons_per_atom": 2.9, "centre_eV": -1.97, "lower_mark_eV": -4.5, "upper_mark_eV": -0.4}, "Mn 3d": {"electrons_per_atom": 6.0, "centre_eV": -1.91, "lower_mark_eV": -3.2, "upper_mark_eV": -1.0}, "Pd 4d": {"electrons_per_atom": 9.3, "centre_eV": -4.1, "lower_mark_eV": -5.4, "upper_mark_eV": -2.5}, "Al 3p": {"electrons_per_atom": 2.5, "centre_eV": -3.31, "lower_mark_eV": -6.5, "upper_mark_eV": -0.8}}, "states_at_the_fermi_level_per_eV_per_atom": 0.64, "mean_states_per_eV_per_atom_in_ranges_from_the_fermi_level": {"−1.5 to 0 eV": 0.67, "−0.3 to 0 eV": 0.43, "0 to 0.3 eV": 0.71, "0 to 1.5 eV": 0.77}, "shares_at_the_fermi_level_percent": {"Ti 3d": 58, "Al 3p": 18, "Pd 4d": 11, "Mn 3d": 4, "the rest": 9}, "states_at_the_fermi_level_per_eV_per_atom_of_its_element": {"Ti 3d": 1.1, "Mn 3d": 0.24, "Pd 4d": 0.31, "Al 3p": 0.34}}, "ground_state": {"method": "r²SCAN", "program": "our DFT code", "energy_above_hull_meV_per_atom": 64, "magnetic_order": "ferrimagnetic", "kind_of_order_is_decided_in_this_method": false}, "notes_on_the_results": {"notes": ["Within 1.5 eV of the Fermi level the density of states, per eV and atom and averaged over about 0.1 eV, is highest (1.16) at −1.25 eV. Within 1.5 eV of the Fermi level it is lowest (0.30) at −0.25 eV.", "The remaining notes are on the crystal's structure and ground state.", "The magnetic order is undecided, since the lowest states are too close to rank with confidence. DFT often gives a metal weak moments that the real one lacks, so this one's may not be real."]}, "run_times": {"this_property": ["Our DFT code, r²SCAN single point with density of states (9 atoms, 432 k-points, 2,783-point k-mesh for the density of states, spin-polarised): 54 s on 16 vCPUs (AMD EPYC)."]}}